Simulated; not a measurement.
{"formula": "ZnGeP2", "space_group": "I-42d", "property": "relaxed structure and formation energy", "method": {"name": "r²SCAN", "program": "dft", "known_error": "On compounds other than oxides and halides in our tests, it missed measured formation enthalpies by 0.06 eV per atom and volumes by 1.6% on average. Its competing phases and elements may have used one too. Put on one zero, their energies agreed within 0.13 meV per atom in nine of ten, but about one magnetic run in fifty ended in another state."}, "notes": ["A learned potential took the relaxation's first steps, and DFT finished it. No distortion of lower symmetry was looked for, except any that an order of spins or orbitals brings, so the crystal may be unstable against one.", "The hull is built from a list of measured and predicted phases of these elements, in the same method. Most of those were relaxed by a learned potential and then loosely by DFT, which in a few left the potential's cell as it was.", "The formation energy is relative to hcp Zn, diamond Ge and black P (measured enthalpies usually start from red P or else from white P, which lies higher).", "The gap in r²SCAN is typically 20 to 30% too narrow, by our tests."], "caution": "Some of these results are doubtful; see the notes after them.", "structure": {"cell": {"a": 5.446, "c": 10.73}, "sites": [["Zn", "4a", 0, 0, 0], ["Ge", "4b", 0, 0, 0.5], ["P", "8d", 0.2542, 0.25, 0.125]], "relaxed_in": "r²SCAN", "before_relaxation": {"source": "a measured one from the Crystallography Open Database", "space_group": "I-42d", "cell": {"a": 5.46, "c": 10.76}, "sites": [["Zn", "4a", 0, 0, 0], ["Ge", "4b", 0, 0, 0.5], ["P", "8d", 0.264, 0.25, 0.125]]}}, "values": {"formation_energy_eV_per_atom": -0.29, "energy_above_hull_meV_per_atom": 0, "cohesive_energy_eV_per_atom": 3.32, "band_gap_eV": 1.43, "gap_is_direct": false, "least_direct_gap_eV": 1.63, "density_g_per_cm3": 4.17, "volume_Å3_per_atom": 19.89, "magnetic_order": "none", "dimensions_of_bonding": 3, "is_polar": false, "nearest_neighbours_Å": {"Ge–P": 2.33, "Zn–P": 2.36}, "neighbours": {"Zn": "4 P at 2.36 Å [ZnP₄ tetrahedron]", "Ge": "4 P at 2.33 Å [GeP₄ tetrahedron]", "P": "2 Ge at 2.33 Å and 2 Zn at 2.36 Å"}, "shortest_distances_of_other_pairs_Å": {"Zn–Zn": 3.82, "Zn–Ge": 3.82, "Ge–Ge": 3.82}, "lowest_mixture_of_other_formulas": [{"formula": "ZnP2", "space_group": "P4_32_12", "share_of_atoms": 0.75, "formation_energy_eV_per_atom": -0.331, "structure_is_from": "the Materials Project"}, {"formula": "Ge", "share_of_atoms": 0.25}], "energy_above_that_mixture_meV_per_atom": -42}, "measured": ["Measured at an unlisted temperature: a = 5.460 Å and c = 10.760 Å (Pfister, Acta Crystallographica 11, 221, 1958; COD 2310649). The relaxed volume is 0.8% smaller. In the measured cell, the relaxed fractional coordinates put every atom within 0.06 Å of its measured place.", "The measured band gap is about 2 eV, an indirect or pseudo-direct gap, at room and liquid-nitrogen temperatures, by optical absorption, on a single crystal, taken here to be of the form with space group I-42d (Miller, thesis, 1974).", "The measured bulk modulus is 79 GPa, at room temperature, by x-ray diffraction under pressure (Block et al., Physica A: Statistical Mechanics and its Applications, 1989).", "The measured thermal conductivity of the lattice is 36 W/(m K), along c, at 300 K, on a single crystal (quoted by Toher et al., arXiv:1407.7789, 2014).", "The measured thermal conductivity of the lattice is 35 W/(m K), in the basal plane, at 300 K, on a single crystal (quoted by Toher et al., arXiv:1407.7789, 2014).", "The measured highest zone-centre phonon that isn't an LO mode is 399 cm⁻¹, by infrared or Raman spectroscopy (quoted by Tyuterev, arXiv:1910.02347, 2019).", "The measured refractive index is 3.114, for light of 10.5 μm polarised along c (quoted by Durvasula and Murarka, GACIAC HB-84-01, 1984).", "The measured refractive index is 3.074, for light of 10.5 μm polarised in the basal plane (quoted by Durvasula and Murarka, GACIAC HB-84-01, 1984).", "A measured gap includes the effects of vibrations and of spin–orbit coupling, which usually narrow it, and an optical one is lower again by the exciton's binding. Where the gap is indirect, a value that isn't said to be direct or indirect may be the lowest direct gap.", "Measured: band gap 2.0 eV (single crystal, absorption edge and electroreflectance).", "Measured: band gap 2.1 eV (chalcopyrite).", "Measured: band gap 2.2 eV (chalcopyrite, 0 K, direct).", "Measured: density 4.175 g/cm³ (chalcopyrite).", "Measured: density 4.17 g/cm³ (chalcopyrite).", "Measured: formation enthalpy -96.7 kJ/mol.", "Measured: smallest direct gap 2.39 eV (300 K, reflectance spectra).", "Measured: smallest direct gap 2.34 eV (chalcopyrite, 298 K, at Gamma).", "Measured: volume 20.05 Å³/atom (diffraction)."], "notes_on_the_results": {"notes": ["Through its 4 P, Zn shares corners with 4 Zn (Zn–P–Zn 108°) and 8 Ge. Through its 4 P, Ge shares corners with 8 Zn and 4 Ge (Ge–P–Ge 110°).", "Learned potentials relaxed some other structures of this formula and put them higher, and DFT didn't calculate them, so one may still be lower. The nearest is in space group P-4m2, and is estimated to lie about 25 meV per atom higher.", "The relaxed crystal is itself among the listed phases, one from the Materials Project, and the Materials Project or the COD lists a sample in its space group.", "No moments survive from a start with parallel spins.", "The band gap is indirect, from Γ to a point near k = (0.14, 0, 1). The least direct gap lies at Γ. Here k is in the reciprocal axes of the conventional cell."]}, "run_times": {"relaxation_and_ground_state": ["r²SCAN single point, 2 runs (8 atoms): 4 s (75 k-points, spin-polarised) and 7 s (245 k-points) on 4 vCPUs.", "r²SCAN relaxation (8 atoms, 75 k-points, 4 steps): 6 s on 4 vCPUs (AMD EPYC 9R45).", "r²SCAN single point with band energies, 2 runs (8 atoms, 75 k-points): 4 s (bands at 16 k-points) and 11 s (bands at 62 k-points) on 4 vCPUs (AMD EPYC).", "Together these used 2.1 vCPU-minutes."]}}